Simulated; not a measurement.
{"formula": "MnVSb2O8", "space_group": "Cmmm", "property": "Mössbauer parameters", "of": {"nucleus": "121Sb"}, "method": {"name": "r²SCAN", "program": "dft", "known_error": "In our tests its isomer shifts missed 16 measured ones by 0.5 mm/s on average, and its quadrupole couplings missed 83 measured ones of various elements, three of them Sb's, by 10% in the median."}, "notes": ["The parameters are for atoms at rest. Velocities are for the γ ray of 37.13 keV. They are calculated without the U, on the structure and in the magnetic order that r²SCAN+U gave. The coupling is eQVzz, for the ground level's tabulated quadrupole moment Q of −543 mb (Stone, IAEA, INDC(NDS)-0833, 2021).", "The hyperfine field rests on the calculated magnetic order, leaves out its orbital and dipolar parts, and isn't given as a value. At Sb in Pd₂MnSb it was 15% too large (Phys. Rev. C 13, OSTI 7362589).", "The isomer shift is against InSb, from the density at the nucleus by a straight line that is fitted to the measured shifts of 16 sites. In our tests that line put InSb itself at +0.47 mm/s, and not at zero. How well it ranks similar crystals hasn't been tested.", "Spin–orbit coupling is left out, which can move the gradients at and beside Sb. In our tests it moved some heavy elements' by next to nothing, and Bi's in Bi₂Se₃ by over half.", "The gradients are those of the magnetic state, whose order, uneven filling of the orbitals or slight distortion can give a site a gradient or an asymmetry that the structure's symmetry forbids.", "The remaining notes are on the crystal's structure and ground state.", "In our tests on oxides, the gap in r²SCAN with a U missed measured ones by 0.5 eV on average, and was about as often too wide as too narrow.", "r²SCAN+U can choose the wrong magnetic order, or give one to a crystal that really has none."], "caution": "The crystal's structure or ground state is in some doubt; see the notes after the results.", "values": {"sites": {"Sb": {"isomer_shift_mm_per_s": 7.69, "quadrupole_coupling_mm_per_s": -3.67, "Vzz_1e21_V_per_m2": 8.37, "asymmetry": 0.34, "Vzz_axis": "along b", "contact_hyperfine_field_T": null}}}, "structure": {"cell": {"a": 6.448, "b": 6.785, "c": 6.117}, "sites": [["Mn", "2a", 0, 0, 0], ["V", "2d", 0, 0, 0.5], ["Sb", "4l", 0, 0.5, 0.2472], ["O", "4i", 0, 0.3114, 0], ["O", "4j", 0, 0.3073, 0.5], ["O", "8o", 0.1948, 0, 0.2461]], "relaxed_in": "r²SCAN+U (U = 1.7 eV on Mn and 1 eV on V)", "starting_structure": "a calculated one from the Alexandria database"}, "ground_state": {"method": "r²SCAN+U", "program": "dft", "energy_above_hull_meV_per_atom": 38, "magnetic_order": "antiferromagnetic"}, "notes_on_the_results": {"notes": ["At Sb the calculation gives a contact hyperfine field of zero.", "By Löwdin's projections, Sb's valence shell holds 1.01 s and 1.75 p electrons, of which the p orbital along the axis of Vzz holds 0.57 electrons, and the two across it 0.59 each on average. These counts move charge from anions to cations, so they compare only between sites with like neighbours, and to about 0.03 electron. In our tests an imbalance of under 0.2 electron followed the gradient poorly. In a few test crystals an s electron was worth about −19 mm/s of shift, and a p electron +1.", "The remaining notes are on the crystal's structure and ground state.", "The electrons with a U may settle in several states, and this is the lowest that a search found in this cell."]}, "run_times": {"this_property": ["r²SCAN single point (24 atoms, 36 k-points, spin-polarised): 32 s on 4 vCPUs (AMD EPYC).", "r²SCAN single point, 2 runs (24 atoms, 144 k-points, spin-polarised): 37 to 45 s each on 16 vCPUs (AMD EPYC).", "r²SCAN single point with electric field gradients (24 atoms, 144 k-points, spin-polarised): 36 s on 16 vCPUs (AMD EPYC).", "Together these used 34 vCPU-minutes."]}}